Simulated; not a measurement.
{"material": "monolayer WSSe (Se side down) on Nb(100)", "family": "contacts to monolayer semiconductors", "design": {"channel": "Se-down-WSSe", "contact": "Nb", "face": "(100)"}, "system": "monolayer WSSe (Se side down) on Nb(100)", "channel": "WSSe (Se side down)", "contact": "Nb", "contact_structure": "bcc", "contact_face": "(100)", "method": "One unstrained sheet on a slab of the contact, relaxed in r²SCAN+rVV10 by our DFT code, with 0.1 eV of Gaussian smearing, from a structure that the learned potential PET-MAD had chosen and relaxed. The free sheet's HSE06 band edges, with spin–orbit shifts from r²SCAN in VASP, are placed by the electrostatic potential at the sheet's innermost atoms. The values are the cells' weighted mean.", "check_against_measurements": {"summary": "Against published spectra of 18 monolayers on clean conductors (such as those of Bruix et al.), hole barriers were 0.20 eV off (root mean square, and 0.64 at worst), and the change from one channel to another 0.13 eV off, while three monolayer transistors' electron barriers (Xing et al. and Liu et al.) were 0.16 to 0.63 eV under the calculated ones. The change from one contact to another is much less sure: in those spectra it was 0.23 eV off, no better than predicting no change (0.20), and in devices, mostly of thicker flakes that were calculated as one sheet, it was 0.34 eV off against 0.42, a gain that rests on one laboratory's series, with only 5 of 14 large calculated changes measured at half their size or more. One more measured contact gave no result, as its relaxation didn't settle. A later comparison, with one spectrum each of MoSSe, WSSe, PtTe₂, phosphorene, arsenene and PbI₂ (such as that of Sakano et al.), was worse: their hole barriers were 0.38 eV off (0.73 for phosphorene), and a change of channel 0.41 eV, against 0.73 for predicting none. Beyond those, only the dichalcogenides of Mo and W, PtSe₂, InSe and GaSe were compared. The other properties, the metallic compounds and most of the other contacts weren't.", "properties": {"electron barrier": {"bar": "missed, with an error of 0.23 eV in a change of contact in spectra, against 0.20 for predicting no change, though it met the bar in devices and, over all the spectra, for a change of channel", "least_change_taken_as_resolved": "0.45 eV"}, "hole barrier": {"bar": "missed, with an error of 0.23 eV in a change of contact in spectra, against 0.20 for predicting no change, though it met the bar in devices and, over all the spectra, for a change of channel", "least_change_taken_as_resolved": "0.45 eV"}}, "failed": {"a barrier's change between two contacts, against spectra": "an error in a change of 0.23 eV, against a bar of 0.40 and 0.20 for predicting no change, though it beat that against devices"}}, "limits": "This is an ideal, clean and static contact to an undoped sheet, unlike a metal that is evaporated straight onto one. The free sheet's edges are moved rigidly, which leaves out the contact's screening of the gap and the mixing of their states. Barriers read from transistors can be far lower. Only pure Fe, Co and Ni have spin, and no charge density wave is looked for. The sheet can shift one thin slab's work function by up to about 0.3 eV.", "notes": ["its edges are moved with the potential at its middle, so once carriers enter a band that lies on one side, the barriers can be off by about 0.3 eV"], "caution": "Some of these results are doubtful; see the notes after them.", "definitions": "The electron barrier is the sheet's conduction edge less the Fermi level, and the hole barrier the Fermi level less its valence edge. The spacing is between the two facing planes of atoms. The work of separation parts the two without letting either relax.", "free_sheet": {"structure": "Janus 2H", "lattice_A": [3.233, 3.233], "ionisation_energy_eV": 5.216, "electron_affinity_eV": 3.286}, "values": {"electron_barrier_eV": 0.706, "hole_barrier_eV": 1.224, "work_function_of_slab_underside_eV": 3.634, "vacuum_level_change_on_adding_sheet_eV": 1.052, "rigid_work_of_separation_J_per_m2": 1.366, "spacing_between_outer_planes_A": 2.384}, "cells": [{"contact_thickness": "5 planes", "contact_strains": [0.0197, -0.0188], "area_A2": 54.31, "weight": 0.5, "values": {"electron_barrier_eV": 0.727, "hole_barrier_eV": 1.203, "work_function_of_slab_underside_eV": 3.629, "vacuum_level_change_on_adding_sheet_eV": 1.077, "rigid_work_of_separation_J_per_m2": 1.341, "spacing_between_outer_planes_A": 2.395}, "largest_force_eV_per_A": 0.018, "structure_from_learned_potential": {"cell_A": [[3.233, 0.0, 0.0], [0.0, 16.799, 0.0], [0.0, 0.0, 26.121]], "symbols": ["W", "S", "Se", "W", "S", "Se", "W", "S", "Se", "W", "S", "Se", "W", "S", "Se", "W", "S", "Se", "Nb", "Nb", "Nb", "Nb", "Nb", "Nb", "Nb", "Nb", "Nb", "Nb", "Nb", "Nb", "Nb", "Nb", "Nb", "Nb", "Nb", "Nb", "Nb", "Nb", "Nb", "Nb", "Nb", "Nb", "Nb"], "positions_A": [[0.017, 1.969, 17.599], [0.015, 3.873, 19.095], [0.015, 3.81, 15.886], [1.631, 4.784, 17.54], [1.63, 6.701, 19.006], [1.63, 6.586, 15.73], [0.013, 7.594, 17.463], [0.014, 9.473, 18.99], [0.014, 9.47, 15.789], [1.63, 10.417, 17.461], [1.63, 12.281, 18.972], [1.629, 12.283, 15.668], [0.014, 13.236, 17.463], [0.016, 15.017, 19.065], [0.015, 15.154, 15.764], [1.633, 15.972, 17.558], [1.634, 17.822, 19.121], [1.633, 17.843, 15.883], [0.01, 13.324, 13.649], [0.005, 10.166, 13.207], [0.009, 6.75, 13.464], [0.007, 3.369, 13.217], [0.0, -0.043, 13.369], [1.62, 11.802, 11.803], [1.62, 8.41, 11.855], [1.62, 5.062, 11.853], [1.618, 1.65, 11.799], [1.619, 15.09, 11.928], [0.0, 10.08, 10.154], [0.0, 6.72, 10.154], [0.0, 3.36, 10.154], [0.0, 0.0, 10.154], [0.0, 13.439, 10.154], [1.616, 8.4, 8.464], [1.616, 5.04, 8.464], [1.616, 1.68, 8.464], [1.616, 15.119, 8.464], [1.616, 11.759, 8.464], [0.0, 6.72, 7.0], [0.0, 3.36, 7.0], [0.0, 0.0, 7.0], [0.0, 13.439, 7.0], [0.0, 10.08, 7.0]]}, "structure_after_dft": {"cell_A": [[3.233, 0.0, 0.0], [0.0, 16.799, 0.0], [0.0, 0.0, 26.121]], "symbols": ["W", "S", "Se", "W", "S", "Se", "W", "S", "Se", "W", "S", "Se", "W", "S", "Se", "W", "S", "Se", "Nb", "Nb", "Nb", "Nb", "Nb", "Nb", "Nb", "Nb", "Nb", "Nb", "Nb", "Nb", "Nb", "Nb", "Nb", "Nb", "Nb", "Nb", "Nb", "Nb", "Nb", "Nb", "Nb", "Nb", "Nb"], "positions_A": [[0.016, 1.988, 17.552], [0.015, 3.883, 19.062], [0.015, 3.86, 15.844], [1.631, 4.823, 17.534], [1.63, 6.725, 19.006], [1.63, 6.622, 15.708], [0.014, 7.626, 17.466], [0.014, 9.502, 18.993], [0.014, 9.51, 15.783], [1.63, 10.459, 17.475], [1.63, 12.319, 18.99], [1.63, 12.315, 15.676], [0.014, 13.259, 17.477], [0.015, 15.072, 19.036], [0.014, 15.168, 15.736], [1.631, 16.015, 17.524], [1.632, 17.866, 19.079], [1.632, 17.874, 15.788], [0.011, 13.302, 13.644], [0.006, 10.093, 13.196], [0.008, 6.727, 13.428], [0.003, 3.378, 13.216], [0.003, -0.084, 13.319], [1.62, 11.782, 11.836], [1.62, 8.4, 11.824], [1.619, 5.05, 11.841], [1.617, 1.653, 11.809], [1.619, 15.081, 11.903], [0.0, 10.08, 10.165], [0.0, 6.72, 10.165], [0.0, 3.36, 10.165], [0.0, 0.0, 10.165], [0.0, 13.439, 10.165], [1.616, 8.4, 8.494], [1.616, 5.04, 8.494], [1.616, 1.68, 8.494], [1.616, 15.119, 8.494], [1.616, 11.759, 8.494], [0.0, 6.72, 7.065], [0.0, 3.36, 7.065], [0.0, 0.0, 7.065], [0.0, 13.439, 7.065], [0.0, 10.08, 7.065]]}}, {"contact_thickness": "6 planes", "contact_strains": [0.0197, -0.0188], "area_A2": 54.31, "weight": 0.5, "values": {"electron_barrier_eV": 0.686, "hole_barrier_eV": 1.244, "work_function_of_slab_underside_eV": 3.639, "vacuum_level_change_on_adding_sheet_eV": 1.028, "rigid_work_of_separation_J_per_m2": 1.391, "spacing_between_outer_planes_A": 2.373}, "largest_force_eV_per_A": 0.029, "structure_from_learned_potential": {"cell_A": [[3.233, 0.0, 0.0], [0.0, 16.799, 0.0], [0.0, 0.0, 27.773]], "symbols": ["W", "S", "Se", "W", "S", "Se", "W", "S", "Se", "W", "S", "Se", "W", "S", "Se", "W", "S", "Se", "Nb", "Nb", "Nb", "Nb", "Nb", "Nb", "Nb", "Nb", "Nb", "Nb", "Nb", "Nb", "Nb", "Nb", "Nb", "Nb", "Nb", "Nb", "Nb", "Nb", "Nb", "Nb", "Nb", "Nb", "Nb", "Nb", "Nb", "Nb", "Nb", "Nb"], "positions_A": [[3.244, 16.536, 19.118], [3.246, 18.318, 20.719], [3.245, 18.456, 17.419], [4.862, 19.272, 19.212], [4.862, 21.122, 20.772], [4.862, 21.139, 17.528], [3.246, 22.067, 19.252], [3.245, 23.967, 20.756], [3.244, 23.915, 17.551], [4.861, 24.886, 19.205], [4.861, 26.802, 20.673], [4.861, 26.687, 17.395], [3.244, 27.695, 19.128], [3.244, 29.577, 20.649], [3.244, 29.567, 17.446], [4.86, 30.517, 19.119], [4.86, 32.381, 20.626], [4.859, 32.382, 17.315], [0.001, 13.537, 14.888], [0.007, 10.112, 15.15], [0.006, 6.73, 14.887], [0.001, 3.318, 15.059], [0.008, -0.135, 15.318], [1.618, 11.771, 13.515], [1.62, 8.427, 13.511], [1.618, 5.008, 13.452], [1.619, 1.65, 13.588], [1.618, 15.16, 13.444], [0.0, 10.08, 11.854], [0.0, 6.72, 11.854], [0.0, 3.36, 11.854], [0.0, 0.0, 11.854], [0.0, 13.439, 11.854], [1.616, 8.4, 10.129], [1.616, 5.04, 10.129], [1.616, 1.68, 10.129], [1.616, 15.119, 10.129], [1.616, 11.759, 10.129], [0.0, 6.72, 8.477], [0.0, 3.36, 8.477], [0.0, 0.0, 8.477], [0.0, 13.439, 8.477], [0.0, 10.08, 8.477], [1.616, 5.04, 7.0], [1.616, 1.68, 7.0], [1.616, 15.119, 7.0], [1.616, 11.759, 7.0], [1.616, 8.4, 7.0]]}, "structure_after_dft": {"cell_A": [[3.233, 0.0, 0.0], [0.0, 16.799, 0.0], [0.0, 0.0, 27.773]], "symbols": ["W", "S", "Se", "W", "S", "Se", "W", "S", "Se", "W", "S", "Se", "W", "S", "Se", "W", "S", "Se", "Nb", "Nb", "Nb", "Nb", "Nb", "Nb", "Nb", "Nb", "Nb", "Nb", "Nb", "Nb", "Nb", "Nb", "Nb", "Nb", "Nb", "Nb", "Nb", "Nb", "Nb", "Nb", "Nb", "Nb", "Nb", "Nb", "Nb", "Nb", "Nb", "Nb"], "positions_A": [[3.244, 16.537, 19.13], [3.244, 18.349, 20.692], [3.244, 18.448, 17.387], [4.861, 19.288, 19.178], [4.862, 21.142, 20.73], [4.862, 21.144, 17.438], [3.245, 22.062, 19.205], [3.245, 23.948, 20.73], [3.245, 23.948, 17.517], [4.861, 24.901, 19.21], [4.861, 26.806, 20.674], [4.86, 26.7, 17.375], [3.244, 27.706, 19.133], [3.244, 29.583, 20.652], [3.244, 29.588, 17.446], [4.86, 30.544, 19.133], [4.86, 32.4, 20.646], [4.86, 32.394, 17.324], [0.004, 13.47, 14.89], [0.007, 10.086, 15.13], [0.003, 6.771, 14.895], [0.002, 3.313, 15.001], [0.008, -0.197, 15.291], [1.619, 11.749, 13.474], [1.618, 8.424, 13.48], [1.617, 5.025, 13.455], [1.618, 1.649, 13.54], [1.619, 15.138, 13.459], [0.0, 10.08, 11.866], [0.0, 6.72, 11.866], [0.0, 3.36, 11.866], [0.0, 0.0, 11.866], [0.0, 13.439, 11.866], [1.616, 8.4, 10.14], [1.616, 5.04, 10.14], [1.616, 1.68, 10.14], [1.616, 15.119, 10.14], [1.616, 11.759, 10.14], [0.0, 6.72, 8.513], [0.0, 3.36, 8.513], [0.0, 0.0, 8.513], [0.0, 13.439, 8.513], [0.0, 10.08, 8.513], [1.616, 5.04, 7.057], [1.616, 1.68, 7.057], [1.616, 15.119, 7.057], [1.616, 11.759, 7.057], [1.616, 8.4, 7.057]]}}], "notes_on_the_results": {"notes": ["the sheet is polar, so its ionisation energy and affinity are those of the side that faces the contact; on the free sheet's far side the vacuum level differs from that side's by +0.71 eV, in r²SCAN", "the sheet is chemically bound, by over 1 J/m², so mixed states may lie in its gap, and the barriers only say where the free sheet's edges would lie"]}, "run_times": ["starting structure from the learned potential PET-MAD, 2 runs (43 to 48 atoms): 33 to 35 s each on 16 vCPUs (AMD EPYC).", "r²SCAN+rVV10 relaxation in our DFT code, 2 runs (43 to 48 atoms): 262 to 302 s each on 16 vCPUs (AMD EPYC).", "r²SCAN+rVV10 single point in our DFT code, 2 runs (43 to 48 atoms): 66 to 95 s each on 16 vCPUs (AMD EPYC).", "r²SCAN+rVV10 single points on the whole and its two parts in our DFT code, 2 runs (43 to 48 atoms): 123 to 129 s each on 16 vCPUs (AMD EPYC)."]}